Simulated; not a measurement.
{"property": "core-level binding energies and their shifts (XPS)", "molecule": "SiMe(NMe2)3", "molecule_name": "tris(dimethylamino)(methyl)silane", "structure_from": "One conformer of a single free molecule, which r²SCAN+rVV10 in our DFT code relaxed from the learned potential OrbMol's. Some such vapours are largely dimers, and some of these compounds may never have been made.", "definition": "A binding energy is the energy that takes one electron out of that atom's core shell, with the other electrons relaxed and the nuclei held, as in the main line of an X-ray photoelectron spectrum (XPS). It counts from the vacuum level. A shift is this line less the other, so that a positive one is a higher binding energy. Its initial-state part is the change in the depth of the shell's Kohn–Sham level without a hole, and its final-state part is the rest, which is negative where the hole is better screened. Satellites, multiplets and vibrations are left out.", "method": "Plane-wave PAW DFT in VASP 6.6.1, in r²SCAN, HSE06, RPBE and PBEsol, all on that one structure, with a cutoff of 450 eV, real-space projectors, Gaussian smearing of 0.05 eV and a cube 17 Å wide, with the Coulomb kernel cut off. The PAW files are Si_GW, C, H and N_GW. Each energy is the difference of two self-consistent total energies, with and without the hole (ΔSCF). The hole is spherical and has no spin, and the rest of the core is frozen. The runs have no spin. The electron leaves the molecule. With a hole the bands' fillings are held, with few or no empty bands, so VASP's warnings of too few bands and of their order are expected. The energy is minimised until a step gains under 3 meV, or for at most 40 steps (twice, if those still gain over 30), in PBEsol from the ground state's orbitals, and then in each other functional from the last one's. That aims at the state which grows out of the ground state, though where the hole pulls an empty level down, electrons can drift into it. Charges are Bader's, from critic2, and count the hole's own. They're only a rough guide to a shift, since a hole makes its atom's basin swell, and the border between two atoms of one element moves easily.", "scale": "The calculation gives only differences, so each functional is made to match one measured line of each element, which no shift depends on: Si 2p3/2 at 107.1 eV in SiH4 gas (our estimate from the 107.3 eV that Ozaki et al., 2016 give for Si 2p, which we take for the doublet's centre); C 1s at 290.84 eV in CH4 gas (as given by Wang and Chong, 2025); N 1s at 405.52 eV in NH3 gas (as given by Jana and Herbert, 2023).", "known_errors": "Our lab check was on free molecules. r²SCAN missed 90 measured shifts between two gases or two atoms of one by 0.14 eV on average, or 7% of their mean size (HSE06 by 0.16 eV, RPBE by 0.21 eV and PBEsol by 0.17 eV), and by 0.8 at most, and had the right sign in 86 of the 86 of 0.2 eV or more. That met our own marks. On the molecules by which we chose the PAW files, r²SCAN's shifts differed on average from those of all-electron PySCF, whose whole core relaxes, by 0.18 eV for Si (7%; 6 molecules; 0.11 eV in the final-state part alone), 0.05 eV for C (1%; 10 molecules; 0.03 eV in the final-state part alone) and 0.04 eV for N (1%; 8 molecules; 0.02 eV in the final-state part alone). A line also depends on its structure: bonds 0.02 Å shorter moved one molecule's Hf 4f by 0.22 eV.", "lines": [{"line": "Si 2p3/2", "atom": "Si1", "which_is": "Si bonded to 3 N and C", "atoms_like_it_with_itself": 1, "bond_lengths_ang": {"N": [1.72, 1.72, 1.72], "C": [1.87]}, "binding_energy_eV": {"r²SCAN": 106.05, "HSE06": 106.08, "RPBE": 105.95, "PBEsol": 105.98}, "shifts": [{"from": "free SiH4's Si bonded to 4 H", "eV": {"r²SCAN": -1.05, "HSE06": -1.02, "RPBE": -1.15, "PBEsol": -1.12}, "initial-state_part_in_r²SCAN_eV": -0.37, "final-state_part_in_r²SCAN_eV": -0.68}], "in_r²SCAN": {"bader_charge_without_and_with_the_hole_e": [3.02, 2.79]}}, {"line": "C 1s", "atom": "C2", "which_is": "C bonded to 3 H and Si", "atoms_like_it_with_itself": 1, "bond_lengths_ang": {"H": [1.09, 1.09, 1.09], "Si": [1.87]}, "binding_energy_eV": {"r²SCAN": 289.49, "HSE06": 289.52, "RPBE": 289.47, "PBEsol": 289.56}, "shifts": [{"from": "free CH4's C bonded to 4 H", "eV": {"r²SCAN": -1.35, "HSE06": -1.32, "RPBE": -1.37, "PBEsol": -1.28}, "initial-state_part_in_r²SCAN_eV": -0.35, "final-state_part_in_r²SCAN_eV": -1.0}], "in_r²SCAN": {"bader_charge_without_and_with_the_hole_e": [-0.66, -1.38]}}, {"line": "C 1s", "atom": "C3", "which_is": "C bonded to 3 H and N", "atoms_like_it_with_itself": 6, "bond_lengths_ang": {"H": [1.09, 1.1, 1.1], "N": [1.45]}, "binding_energy_eV": {"r²SCAN": 291.05, "HSE06": 291.06, "RPBE": 290.97, "PBEsol": 291.03}, "shifts": [{"from": "free CH4's C bonded to 4 H", "eV": {"r²SCAN": 0.21, "HSE06": 0.22, "RPBE": 0.13, "PBEsol": 0.19}, "initial-state_part_in_r²SCAN_eV": 0.97, "final-state_part_in_r²SCAN_eV": -0.76}], "in_r²SCAN": {"bader_charge_without_and_with_the_hole_e": [0.4, -0.73]}}, {"line": "N 1s", "atom": "N4", "which_is": "N bonded to 2 C and Si", "atoms_like_it_with_itself": 3, "bond_lengths_ang": {"C": [1.45, 1.45], "Si": [1.72]}, "binding_energy_eV": {"r²SCAN": 403.61, "HSE06": 403.65, "RPBE": 403.56, "PBEsol": 403.77}, "shifts": [{"from": "free NH3's N bonded to 3 H", "eV": {"r²SCAN": -1.91, "HSE06": -1.87, "RPBE": -1.96, "PBEsol": -1.75}, "initial-state_part_in_r²SCAN_eV": -0.18, "final-state_part_in_r²SCAN_eV": -1.73}], "in_r²SCAN": {"bader_charge_without_and_with_the_hole_e": [-1.56, -1.32]}}], "agreement_of_the_functionals": {"shifts_whose_sign_they_agree_on": 4, "shifts_whose_sign_they_disagree_on": 0, "their_mean_span": "0.13 eV, or 12% of the shifts' mean size"}, "structure": {"about": "In Å. The atoms with lines are numbered.", "atoms": ["Si1 0.00 0.00 0.00", "C2 -1.64 -0.77 -0.44", "C3 2.58 -0.85 -0.61", "N4 0.31 1.32 -1.06", "H -1.91 -1.57 0.26", "H -1.62 -1.21 -1.44", "H -2.45 -0.04 -0.43", "C 1.16 -2.48 0.46", "N 1.25 -1.18 -0.17", "H 1.47 -3.27 -0.23", "H 1.81 -2.55 1.35", "H 0.14 -2.69 0.78", "H 2.94 -1.59 -1.35", "H 3.31 -0.85 0.22", "H 2.60 0.13 -1.08", "C 0.23 1.19 -2.49", "C 1.00 2.52 -0.64", "H -0.30 2.04 -2.94", "H 1.22 1.14 -2.96", "H -0.31 0.28 -2.77", "H 2.04 2.56 -1.01", "H 0.49 3.42 -1.02", "H 1.03 2.58 0.45", "C -1.11 1.42 2.11", "N -0.05 0.56 1.63", "C 1.09 0.53 2.51", "H -0.78 2.46 2.21", "H -1.48 1.09 3.09", "H -1.96 1.41 1.41", "H 1.54 1.53 2.65", "H 0.80 0.16 3.51", "H 1.86 -0.13 2.12"]}, "run_times": ["the ground state of a molecule in VASP, in PBEsol and then RPBE and then r²SCAN and then HSE06 (32 atoms): 384 s on 16 vCPUs (AMD EPYC).", "a core hole of a molecule in VASP, in PBEsol and then RPBE and then r²SCAN and then HSE06, 4 runs (32 atoms): 247 to 285 s each on 16 vCPUs (AMD EPYC, Intel Xeon)."]}